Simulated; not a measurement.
{"formula": "CaCoSi4O10", "space_group": "Ccce", "property": "lattice thermal conductivity", "of": {"temperature_K": 600}, "method": {"name": "the phonons' Boltzmann equation with three-phonon, four-phonon and isotope scattering but none by spins, and wave-like tunnelling between branches, on forces from r²SCAN+U", "program": "The DFT code, phono3py 4.13 and FourPhonon 1.3, with our own scripts for the force constants", "known_error": "In our tests near 300 K, some in PBEsol, crystals that were too anharmonic for this method or had imaginary modes came out at 0.3 to 4 times the measured value."}, "notes": ["The crystal is taken as perfectly ordered, and any mixing of its elements on one kind of site, as in a solid solution, would usually lower the conductivity, and greatly if their masses differ widely.", "The forces are those of the ferromagnetic state that was calculated, at 0 K. Heat that the spins carry is left out, and so is their scattering of phonons. That scattering would lower the lattice's part, above all where the spins are disordered. In our test at 300 K, MnF₂, MnO and MnTe, and NiO and Fe₂O₃ with a U, came out at 0.7 to 1.4 times their measured conductivities, but Cr₂O₃ at 3.4 times.", "An element's sites are numbered in the order in which the structure lists them.", "Wavevectors q are in the reciprocal axes of the conventional cell.", "The remaining notes are on the crystal's structure and ground state.", "In our tests on oxides, the gap in r²SCAN with a U missed measured ones by 0.5 eV on average, and was about as often too wide as too narrow.", "r²SCAN+U can choose the wrong magnetic order, or give one to a crystal that really has none.", "With a U, an order of the d orbitals can distort a crystal far more than it really does."], "caution": "Some of these results are doubtful; see the notes after them.", "structure": {"origin_choice": 2, "cell": {"a": 10.416, "b": 10.444, "c": 15.131}, "sites": [["Ca", "8g", 0, 0.25, 0.0003], ["Co", "8h", 0.25, 0, 0.079], ["Si", "16i", 0.0396, 0.0371, 0.3529], ["Si", "16i", 0.2122, 0.2104, 0.8529], ["O", "8e", 0.294, 0.25, 0.25], ["O", "8f", 0, 0.0399, 0.25], ["O", "16i", 0.0744, 0.0728, 0.0818], ["O", "16i", 0.1024, 0.1024, 0.8742], ["O", "16i", 0.1475, 0.1474, 0.3725], ["O", "16i", 0.1783, 0.1762, 0.5809]], "relaxed_in": "r²SCAN+U (U = 2.3 eV on Co)", "starting_structure": "a calculated one from the Materials Project"}, "values": {"conductivity_W_per_m_K": null}, "ground_state": {"method": "r²SCAN+U", "program": "dft", "energy_above_hull_meV_per_atom": 33, "magnetic_order": "ferromagnetic", "kind_of_order_is_decided_in_this_method": false}, "notes_on_the_results": {"notes": ["Those differ slightly, which adds to the error of any difference between the runs, and can by itself fail a check.", "The conductivity isn't settled, since the calculation gives its phonons a mean width of 15.3% of their frequencies, counting none as over 100%, which is too wide for the method, whose limit is 8%. That width may be the method's error, since the crystal has stiff bonds, with phonons up to 1282 cm⁻¹, and where such bonds swing, as in a molecular ion, this method can overstate four-phonon scattering. Without four-phonon scattering, whose calculated rates are unsure once they are so high, the mean width would be 6.3%. The fitted force constants give no imaginary phonon.", "The solution itself came to 1.46 W/(m K), as a mean over directions. That and the figures below may be far off, and count as no values. In our tests, crystals that were too anharmonic mostly came out at 0.4 to 0.9 times their measured conductivities, but CuI at 4 times. The force constants were fitted to the forces in 36 randomly displaced supercells, with Born charges found by perturbation theory with PBEsol+U, on the crystal as relaxed in that, with a U of 3.32 eV on Co.", "By direction, the solution came to 1.65 W/(m K) along a, 1.63 along b and 1.11 along c.", "The heat capacity is 2.77 MJ/(m³ K). In displacements as large as classical thermal motion's, the cubic forces are 19% of the harmonic ones. The strongest bonds set that figure, which says little of a loosely held atom. Over all the modes, most of which carry little heat, the phonons' widths are on average 15.3% of their frequencies, and would be 6.3% without four-phonon scattering. Four-phonon collisions make 37% of the scattering of those that carry the heat.", "Half of the heat is carried by phonons below 223 cm⁻¹, and nine tenths below 726, in a spectrum that reaches 1282 and whose widest gap runs from 795 to 966. Half is carried by free paths of over 0.45 nm, in modes that hold 8.5% of the heat capacity. Half is carried by phonons that are faster than 2.0 km/s, and half by those that live longer than 0.24 ps. These medians follow whichever modes still carry the heat, so more scattering can raise them.", "By frequency, in steps of 200 cm⁻¹ from zero, the shares of the heat are 46, 25, 10, 13, 1 and 3%, with 3% above 1200. By branch, counted from the lowest at each wavevector, the first 6 carry 2, 5, 2, 3, 1 and 1%, and the other 186 together 87%.", "These are the 8 modes with the largest shares of the heat on this mesh of 150 wavevectors, each with its number of equivalent wavevectors, its frequency, speed and lifetime, and their joint share: branch 2 at q = (1/5, 1/5, 0), ×4, 39 cm⁻¹, 4.1 km/s, 1.6 ps, 1.8%; branch 2 at q = (1/5, 0, 0), ×2, 28 cm⁻¹, 4.2 km/s, 1.2 ps, 0.8%; branch 2 at q = (0, 0, 1/3), ×2, 18 cm⁻¹, 2.3 km/s, 3.0 ps, 0.8%; branch 1 at q = (1/5, 0, 0), ×2, 18 cm⁻¹, 3.1 km/s, 2.1 ps, 0.8%; branch 3 at q = (1/5, 0, 1/3), ×4, 39 cm⁻¹, 3.6 km/s, 0.66 ps, 0.6%; branch 3 at q = (0, 1/5, 1/3), ×4, 39 cm⁻¹, 3.6 km/s, 0.64 ps, 0.6%; branch 1 at q = (1/5, 1/5, 0), ×4, 26 cm⁻¹, 2.7 km/s, 1.3 ps, 0.6%; branch 191 at q = (1/5, 1/5, 1/3), ×8, 1241 cm⁻¹, 6.9 km/s, 0.24 ps, 0.6%. The modes nearest Γ also stand for the longer waves that the mesh misses, so their shares, and those of the lowest frequencies, depend on the mesh. The four-phonon rates are sampled at random, so the lifetime and share of a mode that is scattered mostly that way can be far off.", "It would be 26% higher without four-phonon scattering, the same with one isotope of each element, and the same by relaxation times. Tunnelling between modes gives 79% of it, or 1.2 W/(m K), which is left out of the shares of the heat above. In grains of 100 nm, whose walls scatter every phonon, it is 1.46 W/(m K), or 100% as much. That includes 1.2 W/(m K) of tunnelling, which was calculated again with the walls' scattering added to the modes' widths. Of the heat in those grains, tunnelling aside, half is carried below 224 cm⁻¹ and nine tenths below 726, and the lowest three branches carry 8%. With tunnelling, the conductivity within such a grain is 1.64 W/(m K) along a, 1.62 along b and 1.11 along c. Tunnelling isn't calculated again for the mean values without four-phonon scattering and with one isotope of each element, but is held at 1.2 W/(m K).", "By the fitted force constants, the lowest optical mode at Γ is 42 cm⁻¹, moving the atoms mostly along a, with 50% of its kinetic energy on O (13% on O2), 32% on Si (19% on Si1 and 13% on Si2) and 13% on Co; and the lowest mode of the waves that double the cell, at q = (0, 0, 1/2), is 24 cm⁻¹, with 46% of its kinetic energy on O, 31% on Si (16% on Si1 and 14% on Si2) and 14% on Co. Under 40 cm⁻¹ the fit can be off by tens of cm⁻¹, and can hide a weak instability. A mode can be low because its atoms are heavy, so these shares needn't show which atom is held most loosely.", "At 600 K its phonons are strongly damped. Heat then also shifts their frequencies, which is left out, and can change the value by a third or more. The widths and the four-phonon share may be too high, and the conductivity too low, since the crystal has stiff bonds, with phonons up to 1282 cm⁻¹, and where such bonds swing, as in a molecular ion, this method can overstate four-phonon scattering.", "A separate calculation of its harmonic spectrum, by frozen waves, found no imaginary mode at its own wavevectors.", "The remaining notes are on the crystal's structure and ground state.", "The crystal's structure is within 0.1 Å of space group P4/ncc.", "The crystal's relaxation began in space group P4/ncc with 64 atoms in the primitive cell, and didn't keep that symmetry.", "The magnetic order is undecided, since the lowest states are too close to rank with confidence.", "The gap depends on the order: in r²SCAN+U and on the same k-points, another state, with opposed spins and no net moment, has a gap that is 0.09 eV wider."]}, "run_times": {"this_property": ["Drawing of randomly displaced supercells: 9 s on 4 vCPUs (AMD EPYC).", "r²SCAN+U single point, 39 runs (spin-polarised): from 2.2 min (256 atoms, 1 k-point) to 30 min (320 atoms, 3 k-points) on 16 vCPUs (Intel Xeon), summing to 6.3 h.", "r²SCAN+U single point, with its SCF unconverged (192 atoms, 2 k-points, spin-polarised): 23 min on 16 vCPUs (Intel Xeon).", "r²SCAN+U single point (192 atoms, 2 k-points, spin-polarised): 32 min on 32 vCPUs (Intel Xeon).", "PBEsol+U single point, 2 runs (64 atoms, 16 k-points, spin-polarised): 19 to 21 s each on 16 vCPUs (Intel Xeon).", "PBEsol+U search for the lowest filling of the orbitals (64 atoms, 4 k-points, spin-polarised, light settings): 2.5 min on 16 vCPUs (Intel Xeon).", "PBEsol+U relaxation, 2 runs (64 atoms, spin-polarised): 51 s (16 k-points, 7 steps) and 53 s (48 k-points, 2 steps) on 16 vCPUs (Intel Xeon).", "PBEsol+U single point with band energies, 2 runs (64 atoms, 48 k-points, spin-polarised): 41 s (bands at 4 k-points) and 2.1 min (bands at 20 k-points) on 16 vCPUs (Intel Xeon).", "PBEsol+U DFPT permittivity and Born charges with their ground state (64 atoms, 16 k-points, spin-polarised): 24 min on 16 vCPUs (Intel Xeon).", "phono3py and FourPhonon, phonon Boltzmann transport with three-phonon scattering and randomly sampled four-phonon processes, after a fit of force constants to given forces (64 atoms, 150 three-phonon q-points): 33 min on 16 vCPUs (Intel Xeon).", "Together these used 141 vCPU-hours."]}}